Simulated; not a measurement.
{"formula": "C35H24N2O14Rh2", "space_group": "P-1", "property": "orbital make-up of the electronic states", "method": {"name": "r²SCAN+rVV10, with Löwdin's projections of the states", "program": "our DFT code", "known_error": "In our tests on 61 crystals, our DFT code and VASP agreed within 0.05 eV on a centre and 1 point on a share nine times in ten, but another choice of orbitals often changes a share by 10 to 60% of itself, and typically moves a centre by 0.1 eV, or by 0.3 for an early metal's d and 0.7 for a metal's p."}, "notes": ["Our DFT code projects the states on free atoms' orbitals, made orthogonal by Löwdin's method, and our own script averages over energy, so counts and shares are approximate.", "A shell's centre is the mean energy of the middle 80% of its filled states, over all its element's atoms, and its marks are the means around their 10% and 90% points. Its count includes its share of the bonds, so a formally empty shell has one too.", "Energies are from the valence-band top, and states are counted down to −12 eV. A shell may have gaps between its marks, so its centre is a mean and needn't be a level. Weight in a distant band can pull a mark far out, and the centre too.", "The shares of the highest filled and the lowest empty state are means over any states that are degenerate with them. Those within 0.3 eV can differ, since a flatter band nearby can outweigh that state.", "The rest of the states lies in shells that aren't named, such as most elements' outer s, or in no orbital, as between the atoms. Most metals' empty p shells aren't projected on, so their neighbours' counts and shares take in part of that weight.", "The remaining notes are on the crystal's structure and ground state.", "In our tests on compounds of Rh, Ir, Pd, Pt or Au with oxygen or a halogen, the gap in r²SCAN+rVV10 was typically 30 to 50% narrower than HSE06's, which may itself be too wide."], "caution": "Some of these results are doubtful; see the notes after them.", "values": {"filled_shells": {"N 2p": {"electrons_per_atom": 3.2, "centre_eV": -5.67, "lower_mark_eV": -9.3, "upper_mark_eV": -2.2}, "H 1s": {"electrons_per_atom": 0.7, "centre_eV": -6.74, "lower_mark_eV": -10.3, "upper_mark_eV": -4.2}, "Rh 4d": {"electrons_per_atom": 7.6, "centre_eV": -1.82, "lower_mark_eV": -6.2, "upper_mark_eV": -0.1}, "C 2p": {"electrons_per_atom": 2.5, "centre_eV": -5.93, "lower_mark_eV": -9.7, "upper_mark_eV": -2.3}, "O 2p": {"electrons_per_atom": 4.5, "centre_eV": -6.05, "lower_mark_eV": -9.3, "upper_mark_eV": -3.1}}, "shares_within_0.3_eV_of_the_valence_band_top_percent": {"Rh 4d": 81, "O 2p": 14, "C 2p": 2, "N 2p": 1, "the rest": 1}, "shares_within_0.3_eV_of_the_conduction_band_bottom_percent": {"N 2p": 49, "C 2p": 38, "Rh 4d": 8, "O 2p": 1, "the rest": 4}, "shares_of_the_highest_filled_state_percent": {"Rh 4d": 86, "O 2p": 8, "C 2p": 3, "N 2p": 2, "the rest": 2}, "shares_of_the_lowest_empty_state_percent": {"N 2p": 50, "C 2p": 41, "Rh 4d": 3, "O 2p": 1, "the rest": 4}}, "structure": {"cell": {"a": 9.446, "b": 10.085, "c": 10.994, "alpha": 69.97, "beta": 66.11, "gamma": 62.95}, "sites": [["N", "2i", 0.1487, 0.4863, 0.5072], ["H", "2i", -0.0082, 0.3981, 0.3339], ["H", "2i", -0.0059, 0.9043, 0.6265], ["H", "2i", 0.0503, 0.7083, 0.2607], ["H", "2i", 0.1812, 0.8464, 0.2991], ["H", "2i", 0.2126, 0.0881, 0.1493], ["H", "2i", 0.2643, 0.3739, 0.3464], ["H", "2i", 0.2471, 0.2196, 0.9098], ["H", "2i", 0.2566, 0.1941, 0.6899], ["H", "2i", 0.3642, 0.6741, 0.0872], ["H", "2i", 0.3902, 0.0749, 0.272], ["H", "2i", 0.3988, 0.8045, 0.8463], ["H", "2i", 0.4298, 0.9481, 0.6122], ["Rh", "2i", 0.3769, 0.4897, 0.5041], ["C", "1a", 0, 0, 0], ["C", "2i", 0.0033, 0.5566, 0.5922], ["C", "2i", 0.0478, 0.8937, 0.316], ["C", "2i", 0.0264, 0.1856, 0.704], ["C", "2i", 0.0492, 0.9687, 0.6415], ["C", "2i", 0.1314, 0.5721, 0.9904], ["C", "2i", 0.1455, 0.4297, 0.415], ["C", "2i", 0.1985, 0.1299, 0.678], ["C", "2i", 0.2214, 0.9111, 0.6172], ["C", "2i", 0.3054, 0.1398, 0.0984], ["C", "2i", 0.2958, 0.9932, 0.6338], ["C", "2i", 0.3242, 0.2135, 0.964], ["C", "2i", 0.3242, 0.7621, 0.5751], ["C", "2i", 0.4053, 0.1329, 0.1667], ["C", "2i", 0.4439, 0.2802, 0.8967], ["C", "2i", 0.4556, 0.7273, 0.0346], ["C", "2i", 0.4632, 0.3601, 0.7531], ["C", "2i", 0.4757, 0.8002, 0.8998], ["O", "2i", 0.0311, 0.8863, 0.9728], ["O", "2i", 0.0951, 0.5999, 0.8929], ["O", "2i", 0.1675, 0.5452, 0.0878], ["O", "2i", 0.2483, 0.6939, 0.5619], ["O", "2i", 0.3565, 0.3791, 0.7004], ["O", "2i", 0.4143, 0.5962, 0.3064], ["O", "2i", 0.4802, 0.7135, 0.5557]], "relaxed_in": "r²SCAN+rVV10", "starting_structure": "a measured one from the Crystallography Open Database"}, "ground_state": {"method": "r²SCAN+rVV10", "program": "our DFT code", "energy_above_hull_meV_per_atom": 208, "magnetic_order": "none"}, "notes_on_the_results": {"notes": ["What a shell has below the lowest energy that is counted, as in the 2s bands of N, O and F, is left out, so its count can be short. That limit may run through a band here, so the marks and centres of H 1s may depend on it."]}, "run_times": {"this_property": ["Our DFT code, r²SCAN+rVV10 single point with density of states (77 atoms, 3×3×3 k-mesh, 294-point k-mesh for the density of states): 6.8 min on 16 vCPUs (AMD EPYC)."]}}